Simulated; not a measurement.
{"series": "Core levels of the products of the adsorption of RuO4 on the Cl-ended (100) faces of Si and Ge", "what_changes": "the share of Ge", "about": "These values are gathered from the members' own records, and the series may have further members that aren't given here. A pair of members is compared in the methods that have both. The methods disagree on it if two put it in opposite orders, each by more than any stated margin, and it's otherwise too close to tell if one is within that margin. Signs are counted likewise. A percentage is null where the mean size is within the margin. Agreement between methods doesn't show that they're right.", "quantities": [{"quantity": "Ru 3d5/2 binding energy from the clean face's vacuum level, in eV", "methods_and_checks": ["Plane-wave PAW DFT in VASP 6.6.1, as the difference of total energies with and without a core hole, corrected on a surface for the hole's periodic images. Each functional takes the same structure, which r²SCAN+rVV10 in our DFT code relaxed, mostly from a learned potential's proposal. Each element's binding energies are tied to one measured line, so the functionals' agreement on their size shows little, and it's their changes between members that test them. The runs have a frozen core, and on our test molecules r²SCAN's 2p shifts of Al, Si, P and S were on average 6 to 7% larger than all-electron PySCF's, by up to 0.6 eV, and some metals' were off by as large a share or more. A small shift whose initial- and final-state parts nearly cancel can be off by a larger one. A member with unlike atoms of an element gives the sort that its note names. Unless the quantity names an element, that atom can be of another element from one member to the next, as the one that binds comes first. Outside metals each face has its own zero, its vacuum level, so a change of binding energy between faces includes that of their potentials, and spectra wouldn't show it as it stands. Members can differ in their site and coverage, and their own records have the known errors."], "members": [{"member": "Si(100)-(2×1), with one Cl on each dimer atom", "note": "3d5/2 of Ru in O4Ru, bonded to 4 O, and to Si of the surface; its own record has a doubt; its sort is unchecked against measurements. Its energy was slow to settle, probably as electrons drifted into a level that the hole pulls down, so every functional's value may include some or all of that transfer.", "r²SCAN": 284.52, "HSE06": 284.38, "PBEsol": 284.38}, {"member": "Si₀.₅Ge₀.₅(100)-(2×1), with one Cl on each dimer atom", "note": "3d5/2 of Ru in O3Ru, bonded to 3 O, and to Ge of the surface; its own record has a doubt; its sort is unchecked against measurements. Its energy was slow to settle, probably as electrons drifted into a level that the hole pulls down, so every functional's value may include some or all of that transfer.", "r²SCAN": 287.33, "HSE06": 287.63, "PBEsol": 286.93}, {"member": "Ge(100)-(2×1), with one Cl on each dimer atom", "note": "3d5/2 of Ru in O4Ru, bonded to 4 O; its own record has a doubt; its sort is unchecked against measurements. Its energy was slow to settle, probably as electrons drifted into a level that the hole pulls down, so every functional's value may include some or all of that transfer.", "r²SCAN": 288.34, "HSE06": 288.76, "PBEsol": 287.84}], "agreement": {"margin": 0.1, "all methods": {"on_each_member's_sign": {"agree": 3, "disagree": 0}, "on_each_pair's_order": {"agree": 3, "disagree": 0}}, "HSE06 against r²SCAN": {"on_each_member's_sign": {"agree": 3, "disagree": 0}, "on_each_pair's_order": {"agree": 3, "disagree": 0}, "mean_difference": 0.193, "mean_absolute_difference_as_percent_of_the_mean_size": 0.1, "mean_absolute_difference_in_changes_between_members_as_percent_of_their_mean_size": 14.7}, "PBEsol against r²SCAN": {"on_each_member's_sign": {"agree": 3, "disagree": 0}, "on_each_pair's_order": {"agree": 3, "disagree": 0}, "mean_difference": -0.347, "mean_absolute_difference_as_percent_of_the_mean_size": 0.1, "mean_absolute_difference_in_changes_between_members_as_percent_of_their_mean_size": 9.4}}}, {"quantity": "shift from free RuO4's Ru bonded to 4 O, in eV", "methods_and_checks": ["Plane-wave PAW DFT in VASP 6.6.1, as the difference of total energies with and without a core hole, corrected on a surface for the hole's periodic images. Each functional takes the same structure, which r²SCAN+rVV10 in our DFT code relaxed, mostly from a learned potential's proposal. Each element's binding energies are tied to one measured line, so the functionals' agreement on their size shows little, and it's their changes between members that test them. The runs have a frozen core, and on our test molecules r²SCAN's 2p shifts of Al, Si, P and S were on average 6 to 7% larger than all-electron PySCF's, by up to 0.6 eV, and some metals' were off by as large a share or more. A small shift whose initial- and final-state parts nearly cancel can be off by a larger one. A member with unlike atoms of an element gives the sort that its note names. Unless the quantity names an element, that atom can be of another element from one member to the next, as the one that binds comes first. Outside metals each face has its own zero, its vacuum level, so a change of binding energy between faces includes that of their potentials, and spectra wouldn't show it as it stands. Members can differ in their site and coverage, and their own records have the known errors."], "members": [{"member": "Si(100)-(2×1), with one Cl on each dimer atom", "note": "3d5/2 of Ru in O4Ru, bonded to 4 O, and to Si of the surface; counted from free RuO4's Ru bonded to 4 O; its own record has a doubt; its sort is unchecked against measurements. Its energy was slow to settle, probably as electrons drifted into a level that the hole pulls down, so every functional's value may include some or all of that transfer.", "r²SCAN": -11.13, "HSE06": -11.83, "PBEsol": -10.46}, {"member": "Si₀.₅Ge₀.₅(100)-(2×1), with one Cl on each dimer atom", "note": "3d5/2 of Ru in O3Ru, bonded to 3 O, and to Ge of the surface; counted from free RuO4's Ru bonded to 4 O; its own record has a doubt; its sort is unchecked against measurements. Its energy was slow to settle, probably as electrons drifted into a level that the hole pulls down, so every functional's value may include some or all of that transfer.", "r²SCAN": -8.32, "HSE06": -8.58, "PBEsol": -7.91}, {"member": "Ge(100)-(2×1), with one Cl on each dimer atom", "note": "3d5/2 of Ru in O4Ru, bonded to 4 O; counted from free RuO4's Ru bonded to 4 O; its own record has a doubt; its sort is unchecked against measurements. Its energy was slow to settle, probably as electrons drifted into a level that the hole pulls down, so every functional's value may include some or all of that transfer.", "r²SCAN": -7.31, "HSE06": -7.45, "PBEsol": -7.01}], "agreement": {"margin": 0.1, "all methods": {"on_each_member's_sign": {"agree": 3, "disagree": 0}, "on_each_pair's_order": {"agree": 3, "disagree": 0}}, "HSE06 against r²SCAN": {"on_each_member's_sign": {"agree": 3, "disagree": 0}, "on_each_pair's_order": {"agree": 3, "disagree": 0}, "mean_difference": -0.367, "mean_absolute_difference_as_percent_of_the_mean_size": 4.1, "mean_absolute_difference_in_changes_between_members_as_percent_of_their_mean_size": 14.7}, "PBEsol against r²SCAN": {"on_each_member's_sign": {"agree": 3, "disagree": 0}, "on_each_pair's_order": {"agree": 3, "disagree": 0}, "mean_difference": 0.46, "mean_absolute_difference_as_percent_of_the_mean_size": 5.2, "mean_absolute_difference_in_changes_between_members_as_percent_of_their_mean_size": 9.7}}}, {"quantity": "O 1s binding energy from the clean face's vacuum level, in eV", "methods_and_checks": ["Plane-wave PAW DFT in VASP 6.6.1, as the difference of total energies with and without a core hole, corrected on a surface for the hole's periodic images. Each functional takes the same structure, which r²SCAN+rVV10 in our DFT code relaxed, mostly from a learned potential's proposal. Each element's binding energies are tied to one measured line, so the functionals' agreement on their size shows little, and it's their changes between members that test them. The runs have a frozen core, and on our test molecules r²SCAN's 2p shifts of Al, Si, P and S were on average 6 to 7% larger than all-electron PySCF's, by up to 0.6 eV, and some metals' were off by as large a share or more. A small shift whose initial- and final-state parts nearly cancel can be off by a larger one. A member with unlike atoms of an element gives the sort that its note names. Unless the quantity names an element, that atom can be of another element from one member to the next, as the one that binds comes first. Outside metals each face has its own zero, its vacuum level, so a change of binding energy between faces includes that of their potentials, and spectra wouldn't show it as it stands. Members can differ in their site and coverage, and their own records have the known errors."], "members": [{"member": "Si(100)-(2×1), with one Cl on each dimer atom", "note": "1s of O in O4Ru, bonded to Ru, and to 2 Si of the surface; the mean of 2 at 537.39 and 2 at 537.85 in r²SCAN; its own record has a doubt; its sort is unchecked against measurements. At least one line's energy was slow to settle, probably as electrons drifted into a level that the hole pulls down, so every functional's value may include some or all of that transfer.", "r²SCAN": 537.62, "HSE06": 537.57, "PBEsol": 537.63}, {"member": "Si₀.₅Ge₀.₅(100)-(2×1), with one Cl on each dimer atom", "note": "1s of O in O3Ru, bonded to Ru, and to 2 Si of the surface; its sort is unchecked against measurements", "r²SCAN": 537.96, "HSE06": 537.94, "PBEsol": 537.91}, {"member": "Ge(100)-(2×1), with one Cl on each dimer atom", "note": "1s of O in O4Ru, bonded to Ru, and to Ge of the surface; its own record has a doubt; its sort is unchecked against measurements. Its energy was slow to settle, probably as electrons drifted into a level that the hole pulls down, so every functional's value may include some or all of that transfer.", "r²SCAN": 536.01, "HSE06": 535.95, "PBEsol": 536.12}], "agreement": {"margin": 0.1, "all methods": {"on_each_member's_sign": {"agree": 3, "disagree": 0}, "on_each_pair's_order": {"agree": 3, "disagree": 0}}, "HSE06 against r²SCAN": {"on_each_member's_sign": {"agree": 3, "disagree": 0}, "on_each_pair's_order": {"agree": 3, "disagree": 0}, "mean_difference": -0.0433, "mean_absolute_difference_as_percent_of_the_mean_size": 0.0, "mean_absolute_difference_in_changes_between_members_as_percent_of_their_mean_size": 2.1}, "PBEsol against r²SCAN": {"on_each_member's_sign": {"agree": 3, "disagree": 0}, "on_each_pair's_order": {"agree": 3, "disagree": 0}, "mean_difference": 0.0233, "mean_absolute_difference_as_percent_of_the_mean_size": 0.0, "mean_absolute_difference_in_changes_between_members_as_percent_of_their_mean_size": 8.2}}}, {"quantity": "shift from free RuO4's O bonded to Ru, in eV", "methods_and_checks": ["Plane-wave PAW DFT in VASP 6.6.1, as the difference of total energies with and without a core hole, corrected on a surface for the hole's periodic images. Each functional takes the same structure, which r²SCAN+rVV10 in our DFT code relaxed, mostly from a learned potential's proposal. Each element's binding energies are tied to one measured line, so the functionals' agreement on their size shows little, and it's their changes between members that test them. The runs have a frozen core, and on our test molecules r²SCAN's 2p shifts of Al, Si, P and S were on average 6 to 7% larger than all-electron PySCF's, by up to 0.6 eV, and some metals' were off by as large a share or more. A small shift whose initial- and final-state parts nearly cancel can be off by a larger one. A member with unlike atoms of an element gives the sort that its note names. Unless the quantity names an element, that atom can be of another element from one member to the next, as the one that binds comes first. Outside metals each face has its own zero, its vacuum level, so a change of binding energy between faces includes that of their potentials, and spectra wouldn't show it as it stands. Members can differ in their site and coverage, and their own records have the known errors."], "members": [{"member": "Si(100)-(2×1), with one Cl on each dimer atom", "note": "1s of O in O4Ru, bonded to Ru, and to 2 Si of the surface; the mean of 2 at -1.93 and 2 at -1.46 in r²SCAN; counted from free RuO4's O bonded to Ru; its own record has a doubt; its sort is unchecked against measurements. At least one line's energy was slow to settle, probably as electrons drifted into a level that the hole pulls down, so every functional's value may include some or all of that transfer.", "r²SCAN": -1.7, "HSE06": -1.81, "PBEsol": -1.79}, {"member": "Si₀.₅Ge₀.₅(100)-(2×1), with one Cl on each dimer atom", "note": "1s of O in O3Ru, bonded to Ru, and to 2 Si of the surface; counted from free RuO4's O bonded to Ru; its sort is unchecked against measurements", "r²SCAN": -1.36, "HSE06": -1.44, "PBEsol": -1.51}, {"member": "Ge(100)-(2×1), with one Cl on each dimer atom", "note": "1s of O in O4Ru, bonded to Ru, and to Ge of the surface; counted from free RuO4's O bonded to Ru; its own record has a doubt; its sort is unchecked against measurements. Its energy was slow to settle, probably as electrons drifted into a level that the hole pulls down, so every functional's value may include some or all of that transfer.", "r²SCAN": -3.31, "HSE06": -3.43, "PBEsol": -3.3}], "agreement": {"margin": 0.1, "all methods": {"on_each_member's_sign": {"agree": 3, "disagree": 0}, "on_each_pair's_order": {"agree": 3, "disagree": 0}}, "HSE06 against r²SCAN": {"on_each_member's_sign": {"agree": 3, "disagree": 0}, "on_each_pair's_order": {"agree": 3, "disagree": 0}, "mean_difference": -0.103, "mean_absolute_difference_as_percent_of_the_mean_size": 4.9, "mean_absolute_difference_in_changes_between_members_as_percent_of_their_mean_size": 2.1}, "PBEsol against r²SCAN": {"on_each_member's_sign": {"agree": 3, "disagree": 0}, "on_each_pair's_order": {"agree": 3, "disagree": 0}, "mean_difference": -0.0767, "mean_absolute_difference_as_percent_of_the_mean_size": 3.9, "mean_absolute_difference_in_changes_between_members_as_percent_of_their_mean_size": 8.2}}}, {"quantity": "shift from the substrate's own line, of a surface atom that the species has changed, in eV", "methods_and_checks": ["Plane-wave PAW DFT in VASP 6.6.1, as the difference of total energies with and without a core hole, corrected on a surface for the hole's periodic images. Each functional takes the same structure, which r²SCAN+rVV10 in our DFT code relaxed, mostly from a learned potential's proposal. Each element's binding energies are tied to one measured line, so the functionals' agreement on their size shows little, and it's their changes between members that test them. The runs have a frozen core, and on our test molecules r²SCAN's 2p shifts of Al, Si, P and S were on average 6 to 7% larger than all-electron PySCF's, by up to 0.6 eV, and some metals' were off by as large a share or more. A small shift whose initial- and final-state parts nearly cancel can be off by a larger one. A member with unlike atoms of an element gives the sort that its note names. Unless the quantity names an element, that atom can be of another element from one member to the next, as the one that binds comes first. Outside metals each face has its own zero, its vacuum level, so a change of binding energy between faces includes that of their potentials, and spectra wouldn't show it as it stands. Members can differ in their site and coverage, and their own records have the known errors."], "members": [{"member": "Si(100)-(2×1), with one Cl on each dimer atom", "note": "2p3/2 of surface Si bonded to Cl and Si, and to 2 O of the species; its sort is unchecked against measurements", "r²SCAN": 2.95, "HSE06": 2.89, "PBEsol": 2.65}, {"member": "Si₀.₅Ge₀.₅(100)-(2×1), with one Cl on each dimer atom", "note": "2p3/2 of surface Si bonded to Cl and Si, and to 2 O of the species; its sort is unchecked against measurements", "r²SCAN": 1.94, "HSE06": 1.88, "PBEsol": 1.7}, {"member": "Ge(100)-(2×1), with one Cl on each dimer atom", "note": "3d5/2 of surface Ge bonded to 2 Ge, and to 2 O of the species; its sort is unchecked against measurements", "r²SCAN": 1.01, "HSE06": 1.04, "PBEsol": 0.92}], "agreement": {"margin": 0.1, "all methods": {"on_each_member's_sign": {"agree": 3, "disagree": 0}, "on_each_pair's_order": {"agree": 3, "disagree": 0}}, "HSE06 against r²SCAN": {"on_each_member's_sign": {"agree": 3, "disagree": 0}, "on_each_pair's_order": {"agree": 3, "disagree": 0}, "mean_difference": -0.03, "mean_absolute_difference_as_percent_of_the_mean_size": 2.5, "mean_absolute_difference_in_changes_between_members_as_percent_of_their_mean_size": 4.6}, "PBEsol against r²SCAN": {"on_each_member's_sign": {"agree": 3, "disagree": 0}, "on_each_pair's_order": {"agree": 3, "disagree": 0}, "mean_difference": -0.21, "mean_absolute_difference_as_percent_of_the_mean_size": 10.7, "mean_absolute_difference_in_changes_between_members_as_percent_of_their_mean_size": 10.8}}}]}